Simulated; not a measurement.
{"formula": "Sr2H3I", "space_group": "P-3m1", "property": "phonon spectrum", "method": {"name": "harmonic phonons by finite displacements in r²SCAN", "program": "The DFT code for the forces and phonopy 4.13 for the interpolation, with our own scripts for the force constants and sums", "known_error": "In our tests of r²SCAN on insulators without moments, the highest optical frequency at Γ, without any longitudinal shift, was typically 1.3% from the measured one (91 crystals) and the entropy at 298 K 1.2% (62), with nine in ten within about 6 and 4%, but one soft polar mode was 30% too low."}, "notes": ["The force constants are from frozen waves at 13 distinct wavevectors, on a superlattice that is at least 16 Å across.", "The LO–TO splitting is from Born charges and ε∞ found by perturbation theory with r²SCAN.", "The optical frequencies at Γ are without the shift of the longitudinal modes.", "The sums over the modes are given whether or not the crystal survives to each temperature, and leave out anharmonicity and thermal expansion.", "An instability between the calculated wavevectors could be missed, as could a weak one to a uniform strain.", "The Debye temperature is that of a Debye spectrum with the same mean frequency, and can lie far from the usual one, which rests on the sound waves.", "The dispersion's lines are in the reciprocal axes of the conventional cell, and run from Γ up to the wave that doubles the primitive cell. A point with * is interpolated, which is least sure for the lowest branches, and can make a real mode imaginary. At ζ = 0 the longitudinal modes have their shift for that direction.", "The values leave out spin–orbit coupling.", "The remaining notes are on the crystal's structure and ground state.", "The gap in r²SCAN is typically 20 to 30% too narrow, by our tests."], "structure": {"cell": {"a": 4.237, "c": 7.672}, "sites": [["Sr", "2d", "1/3", "2/3", 0.1785], ["H", "1a", 0, 0, 0], ["H", "2d", "1/3", "2/3", 0.8568], ["I", "1b", 0, 0, 0.5]], "relaxed_in": "r²SCAN", "starting_structure": "a calculated one from the Materials Project"}, "values": {"has_imaginary_modes": false, "highest_frequency_cm-1": 1024, "optical_frequencies_at_gamma_cm-1": [73, 73, 94, 94, 103, 167, 476, 476, 644, 802, 817, 916, 916, 964, 964], "highest_longitudinal_frequency_at_gamma_cm-1": 1024, "frequencies_at_zone_boundary_cm-1": {"A": [46, 46, 48, 48, 79, 82, 98, 98, 172, 476, 476, 671, 817, 913, 913, 958, 965, 965], "L": [60, 69, 80, 86, 90, 103, 105, 124, 160, 478, 504, 611, 776, 843, 900, 963, 992, 1020], "M": [62, 73, 81, 82, 93, 102, 104, 123, 167, 474, 503, 594, 787, 839, 901, 962, 1003, 1010]}, "dispersion_cm-1": {"(ζ, 0, 0)": {"ζ = 0": [0, 0, 0, 73, 79, 94, 94, 103, 167, 475, 644, 710, 802, 817, 916, 916, 964, 1024], "ζ = 1/8*": [25, 26, 44, 72, 80, 96, 99, 111, 161, 480, 606, 692, 797, 829, 914, 938, 964, 1022], "ζ = 1/4": [48, 49, 71, 72, 87, 96, 103, 132, 148, 490, 531, 657, 793, 839, 909, 963, 974, 1017], "ζ = 3/8*": [60, 66, 76, 80, 95, 96, 106, 128, 159, 485, 499, 614, 789, 840, 904, 963, 997, 1012], "ζ = 1/2": [62, 73, 81, 82, 93, 102, 104, 123, 167, 474, 503, 594, 787, 839, 901, 962, 1003, 1010]}, "(ζ, ζ, 0)": {"ζ = 0": [0, 0, 0, 73, 79, 94, 94, 103, 167, 475, 644, 710, 802, 817, 916, 916, 964, 1024], "ζ = 1/6*": [43, 63, 74, 77, 89, 94, 118, 127, 145, 463, 552, 633, 790, 828, 930, 945, 991, 1013], "ζ = 1/4": [57, 71, 79, 84, 96, 104, 119, 122, 153, 465, 533, 574, 787, 810, 924, 949, 1009, 1009], "ζ = 1/3*": [61, 75, 75, 87, 102, 102, 121, 121, 154, 502, 527, 527, 792, 792, 925, 941, 1012, 1012], "ζ = 1/2": [62, 73, 81, 82, 93, 102, 104, 123, 167, 474, 503, 594, 787, 839, 901, 962, 1003, 1010]}, "(0, 0, ζ)": {"ζ = 0": [0, 0, 0, 73, 73, 94, 94, 122, 167, 475, 475, 669, 817, 916, 916, 957, 964, 964], "ζ = 1/8*": [13, 13, 22, 71, 71, 95, 95, 119, 168, 476, 476, 669, 817, 915, 915, 957, 964, 964], "ζ = 1/4": [25, 25, 43, 65, 65, 97, 97, 110, 170, 476, 476, 670, 817, 915, 915, 957, 965, 965], "ζ = 3/8*": [37, 37, 57, 57, 62, 97, 98, 98, 172, 476, 476, 671, 817, 914, 914, 957, 965, 965], "ζ = 1/2": [46, 46, 48, 48, 79, 82, 98, 98, 172, 476, 476, 671, 817, 913, 913, 958, 965, 965]}}, "density_of_states": {"bin_width_cm-1": 100, "percent_of_modes": [32, 18, 0, 0, 6, 7, 4, 4, 7, 15, 7]}, "mean_frequency_cm-1": 442, "mean_frequency_by_element_cm-1": {"Sr": 109, "H": 787, "I": 74}, "debye_temperature_of_the_mean_frequency_K": 848, "widest_gap_cm-1": 284, "branch_groups": [{"branches": 8, "range_cm-1": [0, 136], "kinetic_energy_percent": {"Sr": 62, "I": 37}}, {"branches": 1, "range_cm-1": [143, 172], "kinetic_energy_percent": {"Sr": 98}}, {"branches": 3, "range_cm-1": [456, 710], "kinetic_energy_percent": {"H": 99}}, {"branches": 6, "range_cm-1": [776, 1024], "kinetic_energy_percent": {"H": 100}}], "zero_point_energy_meV_per_atom": 82.2, "vibrational_free_energy_meV_per_atom": {"50 K": 82, "100 K": 78, "200 K": 62, "298 K": 40, "600 K": -61, "1000 K": -247}, "vibrational_entropy_J_per_K_mol_atoms": {"50 K": 4.1, "100 K": 10.5, "200 K": 18.9, "298 K": 25.0, "600 K": 38.6, "1000 K": 50.2}, "isochoric_heat_capacity_J_per_K_mol_atoms": {"50 K": 7.2, "100 K": 10.8, "200 K": 13.9, "298 K": 16.7, "600 K": 21.7, "1000 K": 23.6}, "isochoric_specific_heat_at_298_K_J_per_g_K": 0.329, "mean_on_site_force_constant_N_per_m": {"Sr": 81, "H": 39, "I": 44}, "rms_displacement_along_one_axis_at_298_K_Å": {"Sr": 0.108, "H": 0.181, "I": 0.117}, "rms_displacement_along_one_axis_at_0_K_Å": {"Sr": 0.046, "H": 0.154, "I": 0.044}, "rms_displacement_by_axis_at_298_K_Å": {"Sr": {"c": 0.104, "perpendicular to c": 0.11}, "H": {"c": 0.189, "perpendicular to c": 0.177}, "I": {"c": 0.11, "perpendicular to c": 0.12}}}, "ground_state": {"method": "r²SCAN", "program": "dft", "energy_above_hull_meV_per_atom": 2, "magnetic_order": "none"}, "notes_on_the_results": {"notes": ["The zone's boundary is listed only where a wave doubles the cell. The softest mode there has 88% of its kinetic energy on I and 12% on Sr, and moves the atoms mostly perpendicular to c. I moves furthest."]}, "run_times": {"this_property": ["r²SCAN single point, 26 runs: from 7 s (6 atoms, 192 k-points) to 23 s (12 atoms, 96 k-points) on 4 vCPUs (AMD EPYC), summing to 7.5 min.", "r²SCAN single point, 52 runs (24 atoms, 48 k-points): 12 to 18 s each on 16 vCPUs (AMD EPYC), summing to 12 min.", "r²SCAN DFPT permittivity and Born charges with their ground state (6 atoms, 81 k-points, 300-point k-mesh for the density and further k-points of its own for the field's response): 23 s on 4 vCPUs (AMD EPYC).", "phonopy, phonon spectrum and thermal properties from given force constants (6 atoms): 3 s on 4 vCPUs (AMD EPYC).", "phonopy, phonon density of states from given force constants (6 atoms): 2 s on 4 vCPUs (AMD EPYC).", "phonopy, phonon dispersion from given force constants (6 atoms): 2 s on 4 vCPUs (AMD EPYC).", "Together these used 3.8 vCPU-hours."]}}